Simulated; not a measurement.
{"formula": "RbBr", "space_group": "Fm-3m", "property": "band gap", "method": {"name": "HSE06, without phonons or spin–orbit coupling, but for the values that name the coupling", "program": "dft", "known_error": "In our tests on ten ionic halides to which it gave 4 to 6 eV, HSE06 was 1.1 to 2.6 eV narrower than the measured band gap."}, "notes": ["The change that spin–orbit coupling makes to the gap is from HSE06 made self-consistent with it."], "values": {"band_gap_eV": 5.53, "gap_type": "direct", "valence_top_at": "Γ", "conduction_bottom_at": "Γ", "least_direct_gap_eV": 5.53, "band_gap_with_spin_orbit_eV": 5.36, "least_direct_gap_with_spin_orbit_eV": 5.36}, "measured": ["The measured band gap is 7.5 eV, at 300 K, taken here to be of the form with space group Fm-3m (quoted by Mishra and Makov, Materials, 2022).", "Another published value of the band gap is 7.2 eV, at an unstated temperature, taken here to be of the form with space group Fm-3m (quoted by Aguado et al., arXiv:cond-mat/9809176, 1998).", "The measured optical gap is 6.6 eV, at an unstated temperature, from the lowest absorption peak, taken here to be of the form with space group Fm-3m (quoted by Onishi and Fu, arXiv:2406.06783, 2024).", "A measured gap includes the effects of vibrations and of spin–orbit coupling, which usually narrow it, and an optical one is lower again by the exciton's binding. Where the gap is indirect, a value that isn't said to be direct or indirect may be the lowest direct gap.", "A measured optical gap includes the effect of vibrations, which usually narrow it, by as much as 1 eV in the widest gaps. The exciton's binding lowers it too, and only some calculations include that. It can lie above a calculated one where the gap is indirect or forbidden, or where it is read from a Tauc plot, which depends on the kind of transition that is assumed.", "Measured: band gap 7.4 eV (rocksalt).", "Measured: band gap 7.2 eV.", "Measured: band gap 7.7 eV (single crystal)."], "structure": {"cell": {"a": 6.847}, "sites": [["Rb", "4a", 0, 0, 0], ["Br", "4b", 0.5, 0.5, 0.5]], "relaxed_in": "r²SCAN+rVV10", "starting_structure": "a measured one from the Crystallography Open Database"}, "ground_state": {"method": "r²SCAN+rVV10", "program": "dft", "energy_above_hull_meV_per_atom": 0, "band_gap_eV": 4.86, "magnetic_order": "none"}, "notes_on_the_results": {"notes": ["The paper that quotes that gap has it only as the heading of a column, which also lists two silver halides' gaps at about the values that optical absorption gives at 4.2 K (Joesten, thesis, 1966)."]}, "run_times": {"this_property": ["HSE06 single point (2 atoms, 4×4×4 k-mesh): 4 s on 16 vCPUs (AMD EPYC).", "r²SCAN+SOC single point with band energies (2 atoms, 4×4×4 k-mesh, with a search for the band edges over many further k-points): 4 s on 4 vCPUs (AMD EPYC).", "HSE06+SOC single point (2 atoms, 4×4×4 k-mesh): 9 s on 16 vCPUs (AMD EPYC).", "r²SCAN single point, 2 runs (2 atoms): 4 s (5×5×5 k-mesh) and 4 s (8×8×8 k-mesh) on 4 vCPUs (AMD EPYC).", "r²SCAN single point with band energies, 2 runs (2 atoms, 5×5×5 k-mesh): 4 s (bands at 47 k-points) and 4 s (bands at 2 k-points) on 4 vCPUs (AMD EPYC).", "Together these used 4.8 vCPU-minutes."]}}